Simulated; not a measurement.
{"subject": "a clean grain boundary", "material": "Ru (hcp)", "boundary": "(41-52) twin boundary", "method": "Plane-wave PAW DFT in our DFT code, at 0 K, without vibrations or spin–orbit coupling. The cell is a periodic bicrystal of 96 atoms, with two equivalent boundaries about 12 Å apart. r²SCAN relaxed its atoms (to 0.01 eV/Å, from a shaken start in place of the program's test for saddles) and its third vector, with the other two held at r²SCAN's bulk lattice. The boundary's energy is the bicrystal's excess over the perfect crystal, on the same k-points in the plane. The work of separation is the energy to part one boundary into two faces in the same repeat, so it has no plastic work and no larger reconstruction. The faces are as the cut leaves them, and may keep part of the boundary. r²SCAN relaxed the faces on a coarser mesh, and their energy is on the bicrystal's. The values in PBEsol and RPBE are single points on r²SCAN's structures, scaled evenly to each method's own bulk volume. The bicrystal's mesh has 64 k-points, a Gaussian smearing of 0.15 eV is extrapolated to none, and the smooth cutoff's middle is 450 eV in r²SCAN, 450 eV in PBEsol and 450 eV in RPBE. The search for lower electronic states was on for these energies.", "search": "Potentials only proposed the structures. 517 trials, many with annealing, varied the grains' slide and the boundary's number of atoms, in repeats of up to 2 coincidence cells. Most ran on the learned potential NEP89, and the learned potential PET-MAD ranked the best. The first two searches, which were independent, ended on the same energy. r²SCAN relaxed 4 candidates, and this is the lowest that ended soundly, or the simplest within 0.003 J/m² plus 0.7% of it. The cut is the weakest that the potential found among 83 flat and wavy ones, with the two weakest compared in r²SCAN.", "lab_check": "This sort missed its lab check, of clean boundaries in metals. The median of three of our higher-energy boundaries stood for a polycrystal. The energies were measured hot, and ours are at 0 K. Works of separation are unchecked.", "our_tests": "These are of samples from all our crystals. Of 62 boundaries searched again, about three times as long and from other seeds, 4 fell by 3 to 5% in energy and no other by over 1%. In 30, grains 1.7 times as thick changed the energy by 1.3% on average (at most 6.5%), and the excess volume by 0.03 Å (10% of its mean). Relaxing 13 again, with no symmetry and the program's own tolerances and test for saddles, left 12 within 0.5%, while one grain of the other transformed. On six, VASP's r²SCAN was within 3% of our DFT code's in the work of separation, and in the energy within 4%, or 0.003 J/m² for a twin of 0.02.", "geometry": {"relation": "The upper grain is the lower one turned by 180° about the boundary's normal.", "disorientation_deg": 35, "lower_grain's_directions": {"x": "[-24-2-3]"}, "r²SCAN_lattice_constants_A": [2.704, 2.704, 4.262], "in_series": ["twins by 180° about the boundary's normal"]}, "boundary_energy_J_m2": {"r²SCAN": 2.119, "PBEsol": 2.281, "RPBE": 1.943}, "work_of_separation_J_m2": {"r²SCAN": 4.77, "PBEsol": 5.1, "RPBE": 3.97}, "agreement": "The methods agree on the sign of the boundary's energy, and span 16% of r²SCAN's value. The methods agree on the sign of the work of separation, and span 24% of r²SCAN's value.", "r²SCAN_form": {"about": "A bond joins atoms within 3.24 Å. An atom is disturbed if its nearest shells, of twelve or more atoms, lie, as a root mean square, over a tenth of the shortest bond from their places in either grain. A hole's radius is the distance from its middle to the nearest nucleus. Counts are for one boundary.", "excess_volume_A3_per_A2": 0.35, "repeat_in_coincidence_cells": 1, "repeat's_area_A2": 54.3, "the_boundary's_plane_is": "a mirror", "disturbed_atoms_per_nm2": 29.5, "net_bonds_missing_per_nm2": 16.6, "bonds_cut_in_separation_per_nm2": 46.0, "shortest_distances_A": {"bicrystal": {"Ru–Ru": 2.27}, "bulk": {"Ru–Ru": 2.64}}, "roomiest_hole's_radius_A": {"bicrystal": 2.28, "bulk": 1.89}}, "r²SCAN_sites": {"about": "The 12 most disturbed of the boundary's unlike sites, and then the bulk's.", "columns": ["element", "height_over_the_boundary_A", "in_each_repeat", "bonds", "shortest_bond_A", "mean_bond_A", "voronoi_volume_A3", "bader_charge_e"], "rows": [["Ru", 0.0, 1, 10, 2.57, 2.66, 15.0, 0.0], ["Ru", 0.0, 1, 14, 2.58, 2.87, 15.8, -0.02], ["Ru", 0.0, 1, 11, 2.57, 2.64, 13.5, 0.01], ["Ru", 0.0, 1, 13, 2.59, 2.84, 15.8, 0.01], ["Ru", 1.14, 2, 10, 2.28, 2.64, 14.0, 0.0], ["Ru", 1.22, 2, 10, 2.44, 2.7, 15.6, 0.0], ["Ru", 1.14, 2, 10, 2.27, 2.63, 13.6, 0.0], ["Ru", 1.38, 2, 11, 2.59, 2.69, 14.4, 0.0], ["Ru", 1.9, 2, 11, 2.58, 2.69, 14.5, -0.01], ["Ru", 1.97, 2, 11, 2.57, 2.66, 14.1, -0.01], ["Ru", 2.32, 2, 12, 2.57, 2.71, 14.1, 0.01], ["Ru", 2.98, 2, 12, 2.52, 2.69, 13.5, 0.0], ["Ru", "bulk", null, 12, 2.64, 2.67, 13.5, 0.0]]}, "r²SCAN_other_forms": [{"repeat_in_coincidence_cells": 2, "boundary_energy_J_m2": 2.2, "excess_volume_A3_per_A2": 0.32}, {"repeat_in_coincidence_cells": 1, "boundary_energy_J_m2": 2.239, "excess_volume_A3_per_A2": 0.29}], "r²SCAN_structure": {"about": "The relaxed bicrystal, in Cartesian Å. One boundary lies at z = 12.28, and the other at about 0.", "cell": [[6.886, 0.0, 0.0], [2.671, 7.888, 0.0], [0.0, 0.0, 24.556]], "atoms": ["Ru 6.91 6.31 0.00", "Ru 4.07 1.06 0.00", "Ru 6.14 2.62 0.00", "Ru 6.44 0.00 0.00", "Ru 1.43 4.22 1.14", "Ru 1.63 1.57 1.14", "Ru 3.58 5.87 1.22", "Ru 3.86 3.25 1.38", "Ru 5.93 4.81 1.90", "Ru 5.71 7.43 1.97", "Ru 5.18 1.20 2.32", "Ru 8.14 6.45 2.38", "Ru 0.64 0.09 2.91", "Ru 7.25 2.74 2.98", "Ru 2.84 1.75 3.41", "Ru 2.56 4.39 3.44", "Ru 4.90 3.31 3.91", "Ru 4.63 5.93 3.91", "Ru 7.03 4.95 4.35", "Ru 6.79 7.57 4.37", "Ru 6.22 1.24 4.92", "Ru 2.26 6.52 4.93", "Ru 1.72 0.23 5.35", "Ru 1.46 2.87 5.37", "Ru 3.59 4.45 5.91", "Ru 3.84 1.82 5.92", "Ru 5.72 6.07 6.35", "Ru 5.97 3.44 6.37", "Ru 8.09 5.01 6.91", "Ru 7.84 7.65 6.92", "Ru 7.30 1.37 7.35", "Ru 3.34 6.64 7.35", "Ru 2.77 0.32 7.91", "Ru 2.53 2.94 7.93", "Ru 4.92 1.96 8.37", "Ru 4.65 4.58 8.37", "Ru 7.00 3.50 8.84", "Ru 6.72 6.14 8.86", "Ru 2.31 5.15 9.30", "Ru 8.91 7.80 9.37", "Ru 1.42 1.44 9.90", "Ru 4.37 6.69 9.96", "Ru 3.85 0.46 10.31", "Ru 3.63 3.08 10.38", "Ru 5.70 4.64 10.90", "Ru 5.98 2.02 11.06", "Ru 7.93 6.31 11.14", "Ru 8.13 3.67 11.14", "Ru 3.42 5.27 12.28", "Ru 3.12 7.89 12.28", "Ru 2.65 1.58 12.28", "Ru 5.49 6.83 12.28", "Ru 8.13 3.67 13.41", "Ru 7.93 6.31 13.42", "Ru 5.98 2.02 13.50", "Ru 5.70 4.64 13.65", "Ru 3.63 3.08 14.17", "Ru 3.85 0.46 14.25", "Ru 4.37 6.69 14.59", "Ru 1.42 1.44 14.66", "Ru 8.91 7.80 15.19", "Ru 2.31 5.15 15.26", "Ru 6.72 6.14 15.69", "Ru 7.00 3.50 15.72", "Ru 4.65 4.58 16.18", "Ru 4.92 1.96 16.19", "Ru 2.53 2.94 16.63", "Ru 2.77 0.32 16.65", "Ru 3.34 6.64 17.20", "Ru 7.30 1.37 17.21", "Ru 7.84 7.65 17.63", "Ru 8.09 5.01 17.65", "Ru 5.97 3.44 18.19", "Ru 5.72 6.07 18.20", "Ru 3.84 1.82 18.63", "Ru 3.59 4.45 18.65", "Ru 1.46 2.87 19.18", "Ru 1.72 0.23 19.20", "Ru 2.26 6.52 19.62", "Ru 6.22 1.24 19.63", "Ru 6.79 7.57 20.18", "Ru 7.03 4.95 20.20", "Ru 4.63 5.93 20.64", "Ru 4.90 3.31 20.65", "Ru 2.56 4.39 21.12", "Ru 2.84 1.75 21.14", "Ru 7.25 2.74 21.58", "Ru 0.64 0.09 21.65", "Ru 8.14 6.45 22.18", "Ru 5.18 1.20 22.24", "Ru 5.71 7.43 22.58", "Ru 5.93 4.81 22.66", "Ru 3.86 3.25 23.18", "Ru 3.58 5.87 23.34", "Ru 1.63 1.57 23.42", "Ru 1.43 4.22 23.42"]}, "notes_on_the_results": {"doubts": ["In r²SCAN the cleaved cell is spin-polarised."]}, "run_times": ["search for the boundary's low forms, on the learned potential NEP89 (in LAMMPS) and the learned potential PET-MAD, 2 runs: 429 to 450 s each on 16 vCPUs (AMD EPYC).", "r²SCAN relaxation of the bulk, in our DFT code (2 atoms): 21 s on 16 vCPUs (AMD EPYC).", "r²SCAN relaxation of one form of the boundary, with single points of it and of the perfect crystal, in our DFT code, 3 runs (96 to 98 atoms): 518 to 741 s each on 16 vCPUs (Intel Xeon).", "r²SCAN relaxation of one form of the boundary, with single points of it and of the perfect crystal, in our DFT code (202 atoms): 627 s on 32 vCPUs (Intel Xeon).", "r²SCAN single points of the bicrystal and the perfect crystal, in our DFT code, 2 runs (96 to 98 atoms): 1,393 to 2,485 s each on 16 vCPUs (AMD EPYC).", "search for the weakest cut, on the learned potential PET-MAD (96 atoms): 189 s on 16 vCPUs (AMD EPYC).", "r²SCAN relaxation and single point of the cleaved cell, in our DFT code, 2 runs (96 atoms): 4,507 to 8,315 s each on 32 vCPUs (AMD EPYC).", "PBEsol relaxation of the bulk, in our DFT code (2 atoms): 17 s on 16 vCPUs (AMD EPYC).", "PBEsol single points of the bicrystal and the perfect crystal, in our DFT code (50 atoms): 632 s on 16 vCPUs (AMD EPYC).", "PBEsol single point of the cleaved cell, in our DFT code (96 atoms): 380 s on 32 vCPUs (AMD EPYC).", "RPBE relaxation of the bulk, in our DFT code (2 atoms): 17 s on 16 vCPUs (AMD EPYC).", "RPBE single points of the bicrystal and the perfect crystal, in our DFT code (50 atoms): 881 s on 16 vCPUs (AMD EPYC).", "RPBE single point of the cleaved cell, in our DFT code (96 atoms): 809 s on 32 vCPUs (Intel Xeon).", "r²SCAN single points of the bicrystal and the perfect crystal, in our DFT code (202 atoms): 1,478 s on 32 vCPUs (AMD EPYC)."]}